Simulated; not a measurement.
{"formula": "Sr2PdAg3", "space_group": "Pmm2", "property": "optical response and colour of a metal", "method": {"name": "r²SCAN", "program": "dft", "known_error": "In our tests on 21 metals, its reflectance near 633 nm missed the measured one by 4 percentage points in the median, but by 19 to 28 in copper, TiN and AuAl₂, and in an earlier test by 38 in VN."}, "notes": ["The spectrum is that of independent particles, without local fields or spin–orbit coupling. The free electrons' damping isn't calculated, but taken as 0.1 eV. The transitions between bands are smeared by 0.1 eV, and their lifetimes, which would smooth peaks and dips, are left out.", "A reflectance is a flat surface's at normal incidence, and the colour is that of its mirror reflection in daylight. They and ε are means over polarisations. The film is free-standing and has that mean ε, and the sunlight is AM1.5G. The sphere is far smaller than the wavelength, and a value for a range is a mean over photon energy.", "r²SCAN puts the filled d bands of Ag too high, so any transitions from them begin too low, in a true metal by some tenths of an eV.", "The lowest plasmon is taken as the first energy at which ε₁ rises through zero with an ε₂ under 2, or under 5 if that zero is sharp. The strongest peak of energy loss can lie far higher."], "structure": {"cell": {"a": 4.072, "b": 4.677, "c": 8.127}, "sites": [["Sr", "1a", 0, 0, 0], ["Sr", "1b", 0, 0.5, 0.4684], ["Pd", "1c", 0.5, 0, 0.3149], ["Ag", "1c", 0.5, 0, 0.6457], ["Ag", "1d", 0.5, 0.5, 0.1506], ["Ag", "1d", 0.5, 0.5, 0.816]], "relaxed_in": "r²SCAN", "starting_structure": "a calculated one from the Alexandria database"}, "values": {"unscreened_plasma_energy_of_free_electrons_eV": 4.82, "least_unscreened_plasma_energy_over_polarisations_eV": 3.99, "polarisation_of_plasmon_and_onset": "along b", "lowest_plasmon_eV": 6.9, "interband_onset_eV": null, "reflectance_percent": {"450 nm": 47, "550 nm": 57, "633 nm": 58, "650 nm": 57}, "permittivity_at_633_nm": {"ε1": -4.3, "ε2": 13}, "interband_ε2": {"0.5 eV": 17, "0.75 eV": 8.4, "1 eV": 7.7, "1.25 eV": 16, "1.5 eV": 15, "2 eV": 13, "3 eV": 6.4, "5 eV": 2.8}, "plasmonic_quality_−ε1/ε2_at_633_nm": 0.33, "colour_CIELAB": {"L*": 80, "a*": -1, "b*": 8, "C*": 8}, "sunlight_absorbed_by_an_opaque_piece_percent": 42, "daylight_through_a_10_nm_film_percent": 38, "width_of_hyperbolic_range_eV": 0.0, "absorption_of_a_small_sphere_in_water_um2_per_um3": {"400 to 700 nm": 28, "700 to 1350 nm": 9.0}, "mean_interband_ε2_from_800_to_2500_nm": 12}, "ground_state": {"method": "r²SCAN", "program": "dft", "energy_above_hull_meV_per_atom": 33, "magnetic_order": "none"}, "notes_on_the_results": {"notes": ["The free electrons' plasma energy is 4.82 eV (4.0 along a, 5.2 along b and 5.1 along c). The plasmon is given for light polarised along b, where the crystal conducts best. That polarisation's ε₁ first rises through zero at 1.21 eV, but with an ε₂ of 19 that is too damped to count as a plasmon. The lowest zero that is sharp, or has little loss, is the plasmon at 6.90 eV. By axis, the lowest plasmons are: none under 8 eV (a zero at 1.24 eV is too damped) along a, 6.90 eV (a zero at 1.21 eV is too damped) along b and 6.97 eV (a zero at 4.97 eV is too damped) along c.", "Up to 8 eV, the mean ε₂ of the transitions between bands has local peaks of 17 at 1.4 eV and 3.3 at 5.4 eV. For light polarised along b, the ε₂ of the transitions between bands is already over 1 at 0.3 eV, the lowest energy that is looked at, so no onset is given. A clear window, in which it stays under 1 just above the plasmon, is looked for only where the plasmon lies under 5 eV.", "At 633 nm, by axis, ε is 6.6 + 14i along a, −9.5 + 13i along b and −10 + 12i along c. Depending on the polarisation, it reflects 42% along a, 65% along b and 66% along c, a contrast of 24 points.", "Between 0.5 and 5 eV, a small sphere of it in water absorbs with its most prominent peak at 4.25 eV, where its cross-section for each volume is 99 μm² per μm³ and ε is −1.8 + 2.9i for the polarisation that absorbs most. The sphere's plasmon needs ε₁ near −3.5 and a small ε₂.", "From 5.15 eV to 6.97 eV, ε₁ is negative for one polarisation and positive for another, and that is the widest of several such stretches. But to count as hyperbolic it has to be larger in size than ε₂ in both, and no such range is 0.05 eV wide. Within that stretch it comes nearest at 6.32 eV, where ε is 0.63 + 2.9i along a, −0.51 + 2.1i along b and −0.57 + 2.1i along c."]}, "run_times": {"this_property": ["r²SCAN single point with independent-particle optics (6 atoms, 392 k-points, 196-point k-mesh for the optics, 108 bands, k·p interpolation between the k-points): 80 s on 4 vCPUs (AMD EPYC)."]}}